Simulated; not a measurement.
{"molecule": "SiH3(nPr)", "what": "How propylsilane ionises, takes up an electron and breaks into ions, in the gas", "formula": "C3H10Si", "ligands": {"nPr": "propyl"}, "about": "Each species is calculated as one molecule in vacuum, in its lowest form found. Molecules are chosen to fill series, and some have never been made.", "series": ["The ions of Si(nPr)X3, in the gas", "The ions of SiH3X, in the gas", "The ions of SiHₙ(nPr), in the gas", "Ions by the loss of X from Si(nPr)X3, in the gas", "Ions by the loss of H from SiH3X, in the gas", "Ions by the loss of nPr from Si(nPr)X3, in the gas", "Ions by the loss of X from SiH3X, in the gas", "Ions by the loss of nPr from SiHₙ(nPr), in the gas"], "method": {"program": "PySCF 2.15.1, with density fitting. Our own code converges most of its orbitals, by direct minimisation, moves the atoms, and does some of its sums in a faster order.", "structures": "Relaxed in ωB97X-D3(BJ) and def2-TZVP (def2-SVP on C and H past 12 atoms), with core potentials beyond Kr, and with diffuse s and p functions for an anion. Differences of its forces gave the harmonic vibrations. Hirshfeld's charges and spins rest on spherical, spin-restricted Hartree–Fock atoms in their ground configurations, with fractional fillings.", "search": "A neutral's shapes, conformers and spins were searched with the learned potential OrbMol-v2, and then with DFT. Each ion was relaxed in its likely spins, first in def2-SVP, from the neutral's structure, from forms that the potential proposed and, with up to 8 atoms, from stretched and bent ones. It's the lowest form that any start reached, even if its bonds changed. Other isomers weren't searched for, and may lie lower.", "energies": "Differences of single points on those structures, with all electrons and scalar relativity (X2C), in x2c-TZVPPall with diffuse s, p and d functions (on H, x2c-TZVPall with a diffuse s). Each electronic state is the lowest found in ωB97X-D3(BJ), and the other methods start from it. Open shells are unrestricted, and so is a singlet where that was found to lower it. The main method is ωB97M-V, whose VV10 term is added after convergence, and B2GP-PLYP is a double hybrid. Each species has the spin that is lowest in ωB97M-V, unless all three other functionals put another lower. PBE0, and r²SCAN more so, tend to spread a hole or an extra electron too widely, which makes such ions too stable. An anion counts only if it holds its electron, in ωB97M-V and at its own structure, since the energy of one that doesn't depends on the basis.", "CCSD(T)": "On BHandHLYP's determinant of the same state, in x2c-QZVPPall with diffuse s to f functions (on H, x2c-TZVPPall with diffuse s and p). The empty orbitals are cut to the natural ones with fillings over about 10⁻⁴, and MP2 adds the rest. The valence is correlated, with the outer core of groups 1 to 12 and the filled d shell of groups 13 and 14. It isn't extrapolated to a complete basis.", "shared_terms": "Every method's value includes the same spin–orbit shift, from two-component X2C with Boettger's screening, in a split-valence basis, with 30% exact and 70% non-collinear Slater exchange, whose spin part is scaled where a transition metal's spin would otherwise change. In tests that scaling itself lowered a state by up to 0.14 eV (2% of an ionisation energy), and which states had it isn't recorded. The shift can also miss much of a degenerate level's lowering, which matters most in small radicals of heavy metals. Adiabatic values and thresholds are for 0 K, with the same unscaled zero-point energies. Vertical ones have none. An affinity is positive where the anion lies below the neutral.", "neutrals_whose_search_was_refined_in_PBE0-D3(BJ)_in_dft": ["SiH3(nPr)", "SiH3", "nPr"]}, "checks_against_measurements": ["On 58 measured vertical ionisation energies of main-group molecules (all closed-shell, and mostly halides, hydrides and organics), ωB97M-V is off by a mean of 0.14 eV (1.3%), which passes the limit of 3% that was set beforehand, as do its trends. It had no case like this one, so this counts as unchecked.", "On 34 measured adiabatic ionisation energies of main-group molecules (mostly small hydrides, halides and alkyls, and none of Ga, In, Sn or Zn), ωB97M-V is off by a mean of 0.16 eV (1.6%), which passes the limit of 3% that was set beforehand, as do its trends. It had no case like this one, so this counts as unchecked.", "On 16 measured thresholds of dissociative ionisation (of halomethanes, three hydrides and three carbonyls), ωB97M-V is off by a mean of 0.25 eV (2.1%), which passes the limit of 3% that was set beforehand, as do its trends. It had no case like this one, so this counts as unchecked.", "Vertical affinities and the other thresholds have no check of their own."], "check_of_the_search": "120 of these molecules, of up to 25 atoms, were drawn at random and calculated again from other starts, with twice the search. Of 63 main-group ones, 59 kept their ionisation energies and adiabatic affinity within 0.05 eV (about 0.5% of an ionisation energy), and in 1 a value changed by over 0.2 eV or only one search found the ion. Of 57 with a transition metal, 54 kept their ionisation energies and adiabatic affinity within 0.05 eV (about 0.5% of an ionisation energy), and in none a value changed by over 0.2 eV or only one search found the ion.", "check_in_a_second_code": "Psi4 1.11 repeated ωB97M-V's single points for 56 small molecules drawn at random, from its own first guess and with no search for the electronic state. Of 99 adiabatic ionisation energies and affinities, 88 agree within 0.02 eV (about 0.2% of an ionisation energy, or 1% of an affinity), and 9 differ by over 0.1 eV. In 8 of those Psi4's total energies are the higher, as they would be if it stopped in a higher state. The median difference is 0.3 meV. ", "ionisation": {"vertical_ionisation_energy": {"eV": {"ωB97M-V": 10.68, "PBE0-D3(BJ)": 10.45, "r²SCAN-D4": 10.31, "B2GP-PLYP-D3(BJ)": 10.64, "CCSD(T)": 10.79}, "agreement": "They agree on its sign, and span 0.48 eV (4% of ωB97M-V's).", "of_which_eV": {"spin–orbit": 0.0}}, "adiabatic_ionisation_energy": {"eV": {"ωB97M-V": 9.63, "PBE0-D3(BJ)": 9.48, "r²SCAN-D4": 9.39, "B2GP-PLYP-D3(BJ)": 9.61, "CCSD(T)": 9.75}, "agreement": "They agree on its sign, and span 0.36 eV (4% of ωB97M-V's).", "of_which_eV": {"zero-point": -0.1, "spin–orbit": 0.0}}, "the_ion's_relaxation_from_the_neutral's_structure_in_ωB97M-V_eV": -0.95, "the_orbital_that_is_emptied_in_ωB97M-V": {"percent_on": {"C 2p": 61, "H 1s": 18, "Si 3p": 18}, "rms_radius_Å": 1.9, "without_that_electron_it_is_a": "doublet"}}, "attachment": {"notes": ["At the neutral's structure, SiH3(nPr)⁻ isn't bound in these calculations, so no vertical affinity is given.", "No form of SiH3(nPr)⁻ was found that holds its electron and lies less than 1 eV above SiH3(nPr), in ωB97X-D3(BJ) and without zero-point energy."]}, "breaking": {"a_threshold_is": "The least energy that an electron has to bring, for two parts at rest in their lowest forms. An ion can appear later than that, since no barrier or rate of breaking is calculated, and attachment happens only at the molecule's resonances, which aren't calculated either. A negative threshold means that the step gives out energy. To break a bond into neutrals or an ion pair, an electron usually has to excite the molecule first, which can take several eV more than the energy given. Only the breaks that are listed were calculated, and another, such as one within a ligand or the loss of H2 or HX, may need less.", "breaks": [{"parts": [{"species": "SiH2(nPr)", "name": "dihydrido(propyl)silicon", "spins": {"SiH2(nPr)": "doublet", "SiH2(nPr)⁺": "singlet", "SiH2(nPr)⁻": "singlet"}, "in_ωB97M-V_eV": {"adiabatic ionisation energy": 6.78, "adiabatic electron affinity": 1.3}}, {"species": "H", "name": "hydrogen atom", "spins": {"H": "doublet", "H⁺": "singlet", "H⁻": "singlet"}, "in_ωB97M-V_eV": {"adiabatic ionisation energy": 13.45, "adiabatic electron affinity": 0.76}}], "thresholds": [{"bond dissociation energy at 0 K": "SiH3(nPr) → SiH2(nPr) + H", "eV": {"ωB97M-V": 3.96, "PBE0-D3(BJ)": 3.72, "r²SCAN-D4": 3.73, "B2GP-PLYP-D3(BJ)": 3.84, "CCSD(T)": 3.93}, "agreement": "They agree on its sign, and span 0.24 eV (6% of ωB97M-V's).", "of_which_eV": {"zero-point": -0.26, "spin–orbit": 0.0}}, {"dissociative ionisation": "e⁻ + SiH3(nPr) → SiH2(nPr)⁺ + H + 2 e⁻", "eV": {"ωB97M-V": 10.74, "PBE0-D3(BJ)": 10.67, "r²SCAN-D4": 10.78, "B2GP-PLYP-D3(BJ)": 10.75, "CCSD(T)": 10.88}, "agreement": "They agree on its sign, and span 0.21 eV (2% of ωB97M-V's).", "of_which_eV": {"zero-point": -0.23, "spin–orbit": 0.0}, "dissociation_energy_of_SiH3(nPr)⁺_into_these_in_ωB97M-V_eV": 1.11}, {"dissociative ionisation": "e⁻ + SiH3(nPr) → SiH2(nPr) + H⁺ + 2 e⁻", "eV": {"ωB97M-V": 17.41, "PBE0-D3(BJ)": 17.36, "r²SCAN-D4": 17.34, "B2GP-PLYP-D3(BJ)": 17.42, "CCSD(T)": 17.53}, "agreement": "They agree on its sign, and span 0.19 eV (1% of ωB97M-V's).", "of_which_eV": {"zero-point": -0.26, "spin–orbit": 0.0}, "dissociation_energy_of_SiH3(nPr)⁺_into_these_in_ωB97M-V_eV": 7.78}, {"dissociative attachment": "e⁻ + SiH3(nPr) → SiH2(nPr)⁻ + H", "eV": {"ωB97M-V": 2.66, "PBE0-D3(BJ)": 2.6, "r²SCAN-D4": 2.64, "B2GP-PLYP-D3(BJ)": 2.74, "CCSD(T)": 2.68}, "agreement": "They agree on its sign, and span 0.14 eV (5% of ωB97M-V's).", "of_which_eV": {"zero-point": -0.32, "spin–orbit": 0.0}}, {"dissociative attachment": "e⁻ + SiH3(nPr) → SiH2(nPr) + H⁻", "eV": {"ωB97M-V": 3.2, "PBE0-D3(BJ)": 3.14, "r²SCAN-D4": 3.05, "B2GP-PLYP-D3(BJ)": 3.33, "CCSD(T)": 3.21}, "agreement": "They agree on its sign, and span 0.28 eV (9% of ωB97M-V's).", "of_which_eV": {"zero-point": -0.26, "spin–orbit": 0.0}}, {"ion pair": "e⁻ + SiH3(nPr) → SiH2(nPr)⁺ + H⁻ + e⁻", "eV": {"ωB97M-V": 9.98, "PBE0-D3(BJ)": 10.08, "r²SCAN-D4": 10.1, "B2GP-PLYP-D3(BJ)": 10.24, "CCSD(T)": 10.16}, "agreement": "They agree on its sign, and span 0.26 eV (3% of ωB97M-V's).", "of_which_eV": {"zero-point": -0.23, "spin–orbit": 0.0}}]}, {"parts": [{"species": "SiH3", "name": "silyl radical", "spins": {"SiH3": "doublet", "SiH3⁺": "singlet", "SiH3⁻": "singlet"}, "in_ωB97M-V_eV": {"adiabatic ionisation energy": 7.97, "adiabatic electron affinity": 1.45}}, {"species": "nPr", "name": "propyl radical", "spins": {"nPr": "doublet", "nPr⁺": "singlet", "nPr⁻": "singlet"}, "in_ωB97M-V_eV": {"adiabatic ionisation energy, to nPr⁺ (rearranged)": 7.09, "adiabatic electron affinity": -0.07}, "notes": ["nPr⁺ has 1 stretched or broken C–H bond (1.97 Å) and 1 new C–H contact at a bonding distance (1.12 Å).", "In the search's def2-SVP, the lowest form with the neutral's bonds is a singlet 0.4 eV higher, which may not be a minimum."]}], "thresholds": [{"bond dissociation energy at 0 K": "SiH3(nPr) → SiH3 + nPr", "eV": {"ωB97M-V": 3.64, "PBE0-D3(BJ)": 3.44, "r²SCAN-D4": 3.26, "B2GP-PLYP-D3(BJ)": 3.53, "CCSD(T)": 3.6}, "agreement": "They agree on its sign, and span 0.38 eV (10% of ωB97M-V's).", "of_which_eV": {"zero-point": -0.25, "spin–orbit": 0.0}}, {"dissociative ionisation": "e⁻ + SiH3(nPr) → SiH3⁺ + nPr + 2 e⁻", "eV": {"ωB97M-V": 11.61, "PBE0-D3(BJ)": 11.67, "r²SCAN-D4": 11.6, "B2GP-PLYP-D3(BJ)": 11.54, "CCSD(T)": 11.69}, "agreement": "They agree on its sign, and span 0.15 eV (1% of ωB97M-V's).", "of_which_eV": {"zero-point": -0.23, "spin–orbit": 0.0}, "dissociation_energy_of_SiH3(nPr)⁺_into_these_in_ωB97M-V_eV": 1.99}, {"dissociative ionisation": "e⁻ + SiH3(nPr) → SiH3 + nPr⁺ (rearranged) + 2 e⁻", "eV": {"ωB97M-V": 10.73, "PBE0-D3(BJ)": 10.65, "r²SCAN-D4": 10.51, "B2GP-PLYP-D3(BJ)": 10.72, "CCSD(T)": 10.88}, "agreement": "They agree on its sign, and span 0.37 eV (3% of ωB97M-V's).", "of_which_eV": {"zero-point": -0.25, "spin–orbit": 0.0}, "dissociation_energy_of_SiH3(nPr)⁺_into_these_in_ωB97M-V_eV": 1.1}, {"dissociative attachment": "e⁻ + SiH3(nPr) → SiH3⁻ + nPr", "eV": {"ωB97M-V": 2.19, "PBE0-D3(BJ)": 2.13, "r²SCAN-D4": 1.99, "B2GP-PLYP-D3(BJ)": 2.28, "CCSD(T)": 2.22}, "agreement": "They agree on its sign, and span 0.29 eV (13% of ωB97M-V's).", "of_which_eV": {"zero-point": -0.3, "spin–orbit": 0.0}}, {"dissociative attachment": "e⁻ + SiH3(nPr) → SiH3 + nPr⁻", "eV": {"ωB97M-V": 3.71, "PBE0-D3(BJ)": 3.63, "r²SCAN-D4": 3.47, "B2GP-PLYP-D3(BJ)": 3.66, "CCSD(T)": 3.62}, "agreement": "They agree on its sign, and span 0.24 eV (6% of ωB97M-V's).", "of_which_eV": {"zero-point": -0.3, "spin–orbit": 0.0}}, {"ion pair": "e⁻ + SiH3(nPr) → SiH3⁻ + nPr⁺ (rearranged) + e⁻", "eV": {"ωB97M-V": 9.28, "PBE0-D3(BJ)": 9.33, "r²SCAN-D4": 9.24, "B2GP-PLYP-D3(BJ)": 9.47, "CCSD(T)": 9.5}, "agreement": "They agree on its sign, and span 0.26 eV (3% of ωB97M-V's).", "of_which_eV": {"zero-point": -0.3, "spin–orbit": 0.0}}]}], "notes": ["In ωB97M-V the lowest dissociative ionisation here is e⁻ + SiH3(nPr) → SiH3 + nPr⁺ (rearranged) + 2 e⁻, at 10.73 eV. It's the lowest in the other methods too.", "Of the thresholds given, the lowest whose ion keeps its own bonds is e⁻ + SiH3(nPr) → SiH2(nPr)⁺ + H + 2 e⁻, at 10.74 eV.", "In ωB97M-V the lowest dissociative attachment here is e⁻ + SiH3(nPr) → SiH3⁻ + nPr, at 2.19 eV. It's the lowest in the other methods too."]}, "structures": [{"species": "SiH3(nPr)", "spin": "singlet", "in_ωB97X-D3(BJ)": {"parts": [{"part": "Si", "count": 1, "Hirshfeld_charge_e": 0.3}, {"part": "H", "count": 3, "distances_Å": {"Si–H": 1.489}, "Hirshfeld_charge_e": -0.08}, {"part": "nPr", "count": 1, "distances_Å": {"Si–C": 1.873}, "Hirshfeld_charge_e": -0.05}], "angles_degrees": {"C–Si–H": [110, 111], "H–Si–H": [108]}, "zero_point_energy_eV": 3.252, "atoms_Å": "Si 0.000 0.000 0.000; H -1.189 0.781 -0.442; H 0.727 -0.475 -1.209; H 0.897 0.913 0.762; C -1.717 -2.182 3.215; C -1.285 -1.007 2.338; C -0.529 -1.440 1.075; H -2.382 -2.865 2.662; H -0.844 -2.767 3.549; H -2.256 -1.841 4.113; H -2.174 -0.418 2.049; H -0.651 -0.321 2.927; H -1.156 -2.118 0.469; H 0.369 -2.021 1.349"}}, {"species": "SiH3(nPr)⁺", "spin": "doublet", "⟨S²⟩_in_ωB97M-V": 0.75, "starts_relaxed": {"by the learned potential": 24, "by DFT": 3}, "in_ωB97X-D3(BJ)": {"parts": [{"part": "Si", "count": 1, "Hirshfeld_charge_e": 0.53, "Hirshfeld_spin": 0.24}, {"part": "H", "count": 3, "distances_Å": {"Si–H": 1.473}, "Hirshfeld_charge_e": -0.02, "Hirshfeld_spin": 0.02}, {"part": "nPr", "count": 1, "distances_Å": {"Si–C": 2.123}, "Hirshfeld_charge_e": 0.52, "Hirshfeld_spin": 0.7}], "angles_degrees": {"C–Si–H": [99, 101, 102], "H–Si–H": [116, 117]}, "zero_point_energy_eV": 3.149, "atoms_Å": "Si 0.000 0.000 0.000; H -1.053 0.780 -0.673; H 1.037 -0.594 -0.863; H 0.437 0.488 1.319; C -3.216 -0.468 1.166; C -2.046 -1.361 1.554; C -1.079 -1.756 0.509; H -2.893 0.580 1.055; H -3.681 -0.793 0.223; H -3.983 -0.485 1.952; H -1.546 -1.050 2.488; H -2.435 -2.390 1.816; H -1.460 -1.981 -0.502; H -0.203 -2.352 0.812"}}], "run_times": ["ωB97X-D3(BJ) relaxations of a neutral species, with its vibrations, and its single points in four functionals and with spin–orbit coupling, and its ions at that structure, its Hartree–Fock orbitals and its dipole in small fields, in PySCF, 5 runs (1 to 14 atoms): 6 to 434 s each on 4 vCPUs (AMD EPYC, Intel Xeon).", "CCSD(T) in a quadruple-zeta basis, in PySCF, 5 runs (13 to 14 atoms): 46 to 389 s each on 8 vCPUs (AMD EPYC, Intel Xeon).", "search over the ions' shapes, conformers and spins, with the learned potential OrbMol-v2, 4 runs (4 to 14 atoms): 14 to 96 s each on 4 vCPUs (AMD EPYC).", "ωB97X-D3(BJ) relaxations of a cation, with its vibrations, and its single points in four functionals and with spin–orbit coupling, in PySCF, 5 runs (1 to 14 atoms): 4 to 368 s each on 4 vCPUs (AMD EPYC).", "ωB97X-D3(BJ) relaxations of an anion, in PySCF (14 atoms): 145 s on 4 vCPUs (AMD EPYC).", "search over shapes, conformers and spins, with the learned potential OrbMol-v2 (13 atoms): 21 s on 4 vCPUs (AMD EPYC).", "ωB97X-D3(BJ) relaxations of an anion, with its vibrations, and its single points in four functionals and with spin–orbit coupling, in PySCF, 4 runs (1 to 13 atoms): 4 to 319 s each on 4 vCPUs (AMD EPYC).", "CCSD(T) in a quadruple-zeta basis, in PySCF, 9 runs (1 to 10 atoms): 4 to 177 s each on 4 vCPUs (AMD EPYC, Intel Xeon)."]}